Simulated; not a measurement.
{"formula": "Cu4SiP8", "space_group": "I4_1/a", "property": "Seebeck coefficient against doping and temperature", "of": {"carriers": "holes"}, "method": {"name": "Boltzmann equation at a constant relaxation time, on r²SCAN's bands with spin–orbit coupling", "program": "The DFT code and BoltzTraP2 26.3.1", "known_error": "In our only tests with gaps over 1 eV in r²SCAN, on three oxides and TiCoSb, whose gaps reach 2.2 eV, it fell short of all 14 measured coefficients, typically by a third. Our checks add no k-points between the lines that a note describes, so a value can occasionally be off by several times what they show, above all where many bands cross near an edge, as in a supercell."}, "notes": ["Each mass is that of one parabolic band with as many holes and the same conductivity or Seebeck coefficient.", "The values without an axis are for grains of all orientations side by side.", "While one sign of carrier conducts, the coefficient depends on how the relaxation time changes with energy, and not on its length. The second set of values has scattering in proportion to the density of states, which in doped crystals missed measurements by more, nearly always falling short, and sometimes had the wrong sign.", "The highest power factor is sought among the dopings of 10¹⁷ to 10²¹ per cm³ that give the coefficient the carriers' own sign, and leave the Fermi level within 0.5 eV of the gap.", "Doping only moves the Fermi level in the static crystal's bands, which is crude at 10²¹ per cm³. Phonon drag and polarons are left out, and whether the crystal can be so doped or so heated isn't calculated.", "The remaining notes are on the crystal's structure and ground state.", "The gap in r²SCAN is typically 20 to 30% too narrow, by our tests."], "caution": "Some of these results are doubtful; see the notes after them.", "structure": {"origin_choice": 2, "cell": {"a": 12.182, "c": 5.7}, "sites": [["Cu", "16f", 0.0121, 0.0481, 0.6893], ["Si", "4a", 0, 0.25, 0.125], ["P", "16f", 0.0886, 0.1356, 0.3715], ["P", "16f", 0.1536, 0.4776, 0.1041]], "relaxed_in": "r²SCAN", "starting_structure": "a calculated one from the Materials Project"}, "values": {"net_doping_per_cm3": [1e+18, 1e+19, 1e+20, 1e+21], "seebeck_coefficient_microvolt_per_K": {"300 K": [645, 447, 250, 77], "600 K": [715, 516, 319, 130], "900 K": [744, 556, 358, 165]}, "seebeck_coefficient_with_scattering_by_density_of_states_microvolt_per_K": {"300 K": [632, 434, 240, 57], "600 K": [692, 493, 295, 98], "900 K": [701, 524, 326, 128]}, "seebeck_coefficient_by_axis_microvolt_per_K": {"a": {"300 K": [644, 446, 249, 77], "600 K": [715, 516, 319, 131], "900 K": [745, 557, 359, 166]}, "c": {"300 K": [648, 449, 252, 77], "600 K": [715, 516, 318, 128], "900 K": [741, 555, 357, 163]}}, "conductivity_over_relaxation_time_1e18_per_ohm_m_s": {"300 K": [0.031, 0.31, 3.0, 27], "600 K": [0.027, 0.27, 2.7, 25], "900 K": [0.024, 0.24, 2.4, 22]}, "conductivity_over_relaxation_time_by_axis_1e18_per_ohm_m_s": {"a": {"300 K": [0.033, 0.33, 3.2, 28], "600 K": [0.029, 0.29, 2.8, 26], "900 K": [0.026, 0.25, 2.5, 23]}, "c": {"300 K": [0.028, 0.28, 2.7, 24], "600 K": [0.025, 0.25, 2.4, 22], "900 K": [0.022, 0.22, 2.1, 20]}}, "undoped_seebeck_coefficient_microvolt_per_K": {"900 K": -116}, "undoped_seebeck_coefficient_with_scattering_by_density_of_states_microvolt_per_K": {"900 K": -395}, "undoped_seebeck_coefficient_by_axis_microvolt_per_K": {"a": {"900 K": -83}, "c": {"900 K": -184}}, "undoped_conductivity_over_relaxation_time_1e18_per_ohm_m_s": {"900 K": 0.0035}, "undoped_conductivity_over_relaxation_time_by_axis_1e18_per_ohm_m_s": {"a": {"900 K": 0.0036}, "c": {"900 K": 0.0035}}, "undoped_carriers_of_each_sign_per_cm3": {"900 K": 6.4e+16}, "fermi_level_below_the_valence_band_top_eV": {"300 K": [-0.14, -0.08, -0.01, 0.1], "600 K": [-0.32, -0.2, -0.08, 0.08], "900 K": [-0.53, -0.35, -0.17, 0.05]}, "conductivity_mass_in_electron_masses": {"300 K": [0.91, 0.91, 0.93, 1.0], "600 K": [1.0, 1.0, 1.0, 1.1], "900 K": [1.2, 1.2, 1.2, 1.3]}, "seebeck_mass_in_electron_masses": {"300 K": [3.2, 3.2, 3.2, 2.7], "600 K": [2.8, 2.8, 2.7, 2.5], "900 K": [2.5, 2.5, 2.5, 2.3]}, "highest_power_factor_over_relaxation_time_1e10_W_per_m_K2_s": {"300 K": 22, "600 K": 44, "900 K": 60}, "doping_at_that_power_factor_per_cm3": {"300 K": 3e+20, "600 K": 6e+20, "900 K": 9e+20}, "seebeck_coefficient_at_that_power_factor_microvolt_per_K": {"300 K": 171, "600 K": 168, "900 K": 177}, "gap_of_these_bands_eV": 1.4}, "ground_state": {"method": "r²SCAN", "program": "dft", "energy_above_hull_meV_per_atom": 8, "magnetic_order": "none"}, "notes_on_the_results": {"notes": ["The undoped crystal's own electrons and holes change the coefficient by 10 μV/K or more up to 10¹⁸ per cm³ at 900 K, and the second set's often at heavier doping and lower temperature too. Those values hang on the gap, and on giving electrons and holes the same relaxation time. r²SCAN usually makes a gap too narrow. HSE06 gives these bands a gap of 1.91 eV.", "The bands have a gap of 1.40 eV, against a gap of 1.42 eV without spin–orbit coupling.", "Within 0.3 eV of their top, the valence bands have maxima at a point near k = (0.11, 0.74, 0.18) (8 valleys), at a point near k = (0.71, 0.04, 0) (4 valleys), at a point near k = (0.17, 0.79, 0.12) (2 valleys, 0.25 eV lower) and at a point near k = (1, 0, 0.14) (2 valleys, 0.26 eV lower). Here k is in the reciprocal axes of the conventional cell. Valleys with a barrier of under 15 meV between them count as one. Where two bands cross, the interpolation can make the crossing look like a valley.", "The sums count the calculated bands' states within 1.2 eV of the band edges, with BoltzTraP2's limit on the Fermi function's argument (fd._FD_XMAX) set to 60. For the second set, our script finds the mean squared velocity at each energy in bins of 0.005 meV, on up to eight randomly shifted k-meshes.", "BoltzTraP2 interpolated the bands from 588 k-points that symmetry leaves distinct, and misses further points near the edges by about 2 meV. The crystal's lattice planes lie up to 8.6 Å apart, so each k-point near a band edge was put on a line of 12 across the zone, at right angles to those planes. As a check, the sums were repeated with lines of half as many, with other random shifts. That changes the given tables of Seebeck coefficients and conductivities by 2% or less, with a coefficient's size taken as at least 86 μV/K and at most 500.", "The undoped values hang on the gap, and the coefficient above all on the assumption that electrons and holes have the same relaxation time. At 900 K they hold only for a perfect crystal, since a real one's defects can outnumber so few carriers. At 300 and 600 K so few carriers cross the gap that they aren't given."]}, "run_times": {"this_property": ["r²SCAN+SOC single point with band energies, 4 runs (26 atoms, 24 k-points): from 26 s (bands at 15 k-points) to 1.9 min (bands at 129 k-points) on 16 vCPUs (AMD EPYC), summing to 5.3 min.", "r²SCAN+SOC single point with band energies, 2 runs (26 atoms, 24 k-points): 76 s (bands at 124 k-points) and 3.7 min (bands at 123 k-points) on 16 vCPUs (Intel Xeon).", "BoltzTraP2, band interpolation and Boltzmann transport, 2 runs (26 atoms, 19 bands): 19 s (588 irreducible k-points) and 22 s (507 irreducible k-points) on 4 vCPUs (AMD EPYC).", "BoltzTraP2, band interpolation and search for valleys (26 atoms, 19 bands, 347 irreducible k-points): 4 s on 4 vCPUs (AMD EPYC).", "Together these used 2.8 vCPU-hours."]}}